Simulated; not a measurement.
{"material": "amorphous SiO₂/largely crystalline HfO₂ with an oxide layer of 75% Ta and 25% Ba", "family": "dipole layers between amorphous silica and largely crystalline hafnia", "design": {"dopant": "Ta", "codopant": "Ba", "share": 25}, "added_cations_1e14_per_cm2": {"Ba": 1.81, "Ta": 5.44}, "method": "Learned potentials made this structure. NEP89 quenched the two films, and PET-MAD relaxed them, and then, with every mass set to 25 u, melted the middle of the stack at 5000 K, held it at 3200 K for 4.5 ps, cooled it to 1400 K in 9 ps and then to 100 K, and relaxed it. r²SCAN at 500 eV (PAW, Γ point, dipole correction) then relaxed it for up to 12 steps, towards 0.12 eV/Å. Atoms tagged 0 stayed where the potentials put them, and those tagged 2 moved as one body. The undoped stacks' and crystalline oxides' values were calculated beforehand in the DFT code, with the same PAW files. A threshold shift is the vacuum step of a blank, which is the same stack with a layer of HfO₂, less this stack's.", "check_against_measurements": "This method missed its check: for six elements, differences between mean shifts were 0.32 V off, where 0.25 was allowed and predicting no change gives 0.44. That supports a large change's direction, and not its size. The other quantities are unchecked. No measured shift was compared for Ba.", "limits": "There is no silicon channel, gate metal or fixed charge, and the layer was put at the interface by hand. The potentials have no explicit long-range electrostatics. PET-MAD's energies favour large dipoles more than r²SCAN's do, so it probably exaggerates differences between layers. The slab's free faces can set its gap. The melt's height is fixed by an assumed volume for each oxide, which the added thickness mostly repeats.", "note": "This is one small glass. Its step scatters from glass to glass by 0.6 to 1.2 V, depending on the layer, so only the mean of many is a prediction. A state's shares are as the DFT code divides it among the atoms, and another division would give other shares.", "zero_of_the_shifts": "The blank only adds HfO₂ to HfO₂, which should shift nothing, yet its vacuum step lies 0.26 ± 0.05 V from that of the stack with no layer, for an unknown cause. So the zero of these shifts is unsure by about that much, and those from the blank were mostly more negative than the measured ones.", "threshold_shift_of_all_cells_V": {"mean": -0.51, "standard_error": 0.082, "cells": 127, "mean_from_the_stack_with_no_layer": -0.246}, "r2SCAN": {"vacuum_step_hafnia_less_silica_eV": 0.131, "slab_gap_eV": 3.69, "highest_filled_state_shares": {"Si": 0.0, "O": 0.94, "Hf": 0.05, "Ta": 0.0, "Ba": 0.0}, "lowest_empty_state_shares": {"Si": 0.02, "O": 0.34, "Hf": 0.03, "Ta": 0.61, "Ba": 0.01}, "threshold_shift_V": -1.747, "largest_force_left_eV_per_angstrom": 0.114, "dopants": {"Ba": {"effective_coordination_number": 4.63, "oxygen_bond_angstrom": 2.671, "share_of_its_oxygens_on_Si": 0.67, "share_of_its_oxygens_on_Hf": 0.11}, "Ta": {"effective_coordination_number": 5.0, "oxygen_bond_angstrom": 1.939, "share_of_its_oxygens_on_Si": 0.23, "share_of_its_oxygens_on_Hf": 0.67}}, "Si_O_Si_bridges": 43, "oxygens_on_one_Si": 10, "O_O_bonds": 0}, "structure_from_the_learned_potentials": {"cell_angstrom": [10.5, 10.5, 30.0], "elements": "Si O Si O O O O O O Si O O O O Si Si O Si O Si O O O O Si O Si Si O O Si O O Si Si Si O O O Si O Si O O O Si Si Si Si O O O O O O O O O O O Si Si O O Si O O Si O O O O Hf O O O O O O O O O O O Hf Hf Hf O Hf O O O O O Hf Hf O O Hf O Hf O O O Hf O O O O Hf Hf O O Hf O O O O Hf Hf O O Hf Hf O O Hf O O Hf O O O Hf Hf O O O Hf O Hf O Hf O O O Ta Ta O Ba Ta O O O O Ta O O O O O O O O Ta O O Ba Ta", "tags": "1110101011001010111000011000011000001001101011011110011011100010000111001111212221121112122211122121222212112221222121112112111221111221122122221111111111111111111111111", "positions_angstrom": [[5.822, 8.51, 13.723], [10.166, 1.104, 10.397], [3.819, 8.814, 11.458], [9.895, 1.526, 6.354], [5.543, 5.675, 11.529], [2.95, 8.216, 5.632], [0.468, 6.441, 12.027], [3.954, 6.67, 9.056], [8.995, 1.777, 12.656], [9.956, 0.615, 11.979], [7.539, 0.433, 5.585], [5.524, 9.154, 5.557], [2.473, 7.969, 11.139], [8.316, 4.594, 7.997], [7.775, 9.154, 11.517], [4.426, 3.384, 8.88], [0.955, 0.555, 12.601], [6.987, 5.278, 8.751], [1.95, 2.088, 10.784], [0.412, 2.685, 6.897], [1.203, 8.597, 7.543], [1.874, 0.763, 8.521], [1.94, 2.366, 6.48], [7.621, 7.573, 11.203], [7.128, 6.07, 11.543], [10.326, 4.081, 6.332], [7.068, 9.426, 6.027], [8.041, 10.284, 8.626], [0.317, 2.795, 8.526], [6.389, 6.837, 8.547], [2.421, 1.088, 12.066], [9.375, 7.399, 7.577], [2.1, 6.208, 7.126], [9.219, 7.242, 5.96], [4.06, 9.236, 6.286], [2.875, 1.327, 7.331], [9.474, 1.396, 15.119], [3.12, 4.274, 8.551], [8.546, 5.795, 5.635], [8.286, 2.018, 14.19], [5.532, 4.569, 15.029], [1.636, 7.568, 6.353], [8.16, 8.44, 17.457], [5.764, 4.244, 8.526], [7.668, 5.216, 10.238], [4.772, 4.239, 11.838], [8.265, 1.59, 6.462], [5.036, 7.816, 8.873], [1.116, 7.157, 10.776], [4.493, 3.331, 10.499], [7.568, 10.018, 10.137], [0.289, 7.352, 5.427], [3.415, 0.221, 6.287], [7.933, 5.45, 12.779], [4.991, 8.598, 10.31], [9.588, 9.929, 8.291], [6.723, 9.42, 12.689], [5.62, 3.267, 12.821], [9.238, 9.672, 12.034], [7.849, 1.303, 8.041], [10.303, 8.498, 8.34], [2.657, 5.803, 8.601], [1.493, 5.936, 9.714], [7.112, 9.356, 7.659], [8.732, 4.411, 6.453], [4.313, 8.902, 7.837], [8.168, 8.371, 5.425], [0.961, 1.645, 9.544], [3.336, 10.372, 11.497], [0.09, 8.096, 9.885], [4.19, 2.051, 7.977], [7.878, 3.098, 5.961], [7.695, 9.996, 18.881], [5.934, 0.754, 18.832], [4.141, 8.366, 20.653], [2.928, 3.528, 18.58], [0.774, 4.272, 24.574], [0.685, 3.127, 20.293], [4.275, 4.272, 24.574], [0.775, 9.521, 24.574], [9.527, 1.863, 22.564], [4.22, 3.296, 20.717], [0.122, 7.578, 18.484], [7.775, 9.52, 24.573], [5.939, 0.447, 16.137], [2.449, 7.241, 20.36], [5.943, 7.159, 20.47], [4.276, 9.521, 24.574], [2.658, 2.396, 16.904], [6.026, 9.838, 22.754], [6.024, 1.865, 22.565], [9.526, 9.838, 22.753], [0.843, 8.374, 20.849], [5.71, 3.4, 18.654], [4.302, 9.92, 19.319], [2.524, 8.37, 24.145], [4.272, 7.081, 24.512], [6.165, 8.792, 19.356], [9.526, 3.121, 24.146], [9.04, 8.938, 19.98], [4.276, 5.706, 23.044], [7.778, 4.271, 24.575], [7.778, 7.079, 24.514], [4.277, 1.831, 24.521], [9.713, 6.971, 20.407], [2.525, 4.59, 22.756], [7.659, 0.761, 20.863], [2.368, 0.709, 15.835], [9.526, 4.585, 22.752], [6.026, 3.12, 24.147], [9.526, 8.37, 24.145], [7.853, 3.3, 20.142], [0.776, 7.079, 24.518], [4.277, 0.459, 23.048], [2.52, 7.116, 22.56], [4.3, 5.86, 20.952], [0.776, 1.83, 24.52], [2.396, 8.973, 18.844], [7.52, 4.369, 18.366], [0.408, 9.692, 19.419], [2.527, 1.868, 22.566], [7.765, 0.412, 17.018], [9.52, 2.164, 20.53], [2.526, 3.122, 24.149], [9.46, 0.851, 18.971], [2.746, 1.018, 18.685], [2.446, 2.187, 20.33], [6.027, 4.588, 22.756], [6.026, 7.114, 22.562], [6.01, 2.075, 20.363], [7.767, 6.352, 20.966], [0.812, 0.644, 20.855], [7.724, 5.582, 16.487], [7.777, 0.456, 23.047], [0.775, 5.708, 23.044], [0.84, 5.884, 20.924], [2.304, 8.3, 15.717], [7.776, 1.829, 24.516], [0.777, 0.458, 23.047], [8.989, 5.712, 18.779], [7.778, 5.705, 23.045], [9.529, 7.113, 22.562], [6.026, 8.371, 24.144], [2.527, 9.842, 22.757], [6.478, 7.068, 14.133], [4.321, 9.9, 17.236], [9.668, 1.448, 16.997], [4.278, 4.713, 19.311], [5.618, 9.386, 15.027], [1.826, 6.233, 14.435], [4.245, 3.141, 14.274], [3.101, 6.106, 18.789], [3.229, 1.847, 13.218], [0.432, 10.196, 17.344], [8.177, 3.622, 14.45], [2.359, 9.662, 16.849], [2.822, 3.8, 15.367], [4.41, 8.302, 12.885], [0.69, 2.509, 17.068], [3.51, 4.536, 12.823], [4.293, 0.742, 20.884], [10.098, 6.742, 15.659], [8.586, 2.949, 17.447], [5.936, 5.817, 18.932], [7.169, 5.28, 14.692], [4.64, 2.039, 15.854], [6.904, 1.309, 14.539], [9.924, 4.256, 11.367], [9.277, 6.998, 17.253]]}, "structure_after_r2SCAN": {"cell_angstrom": [10.5, 10.5, 30.0], "elements": "Si O Si O O O O O O Si O O O O Si Si O Si O Si O O O O Si O Si Si O O Si O O Si Si Si O O O Si O Si O O O Si Si Si Si O O O O O O O O O O O Si Si O O Si O O Si O O O O Hf O O O O O O O O O O O Hf Hf Hf O Hf O O O O O Hf Hf O O Hf O Hf O O O Hf O O O O Hf Hf O O Hf O O O O Hf Hf O O Hf Hf O O Hf O O Hf O O O Hf Hf O O O Hf O Hf O Hf O O O Ta Ta O Ba Ta O O O O Ta O O O O O O O O Ta O O Ba Ta", "tags": "1110101011001010111000011000011000001001101011011110011011100010000111001111212221121112122211122121222212112221222121112112111221111221122122221111111111111111111111111", "positions_angstrom": [[5.823, 8.575, 13.684], [10.193, 1.078, 10.367], [3.796, 8.85, 11.43], [9.895, 1.526, 6.354], [5.551, 5.765, 11.419], [2.95, 8.216, 5.632], [0.456, 6.433, 12.005], [3.954, 6.67, 9.056], [8.928, 1.784, 12.532], [9.966, 0.638, 11.954], [7.539, 0.433, 5.585], [5.524, 9.154, 5.557], [2.468, 7.965, 11.138], [8.316, 4.594, 7.997], [7.805, 9.201, 11.5], [4.426, 3.384, 8.88], [0.961, 0.652, 12.59], [6.982, 5.286, 8.735], [1.963, 2.137, 10.751], [0.412, 2.685, 6.897], [1.203, 8.597, 7.543], [1.874, 0.763, 8.521], [1.94, 2.366, 6.48], [7.64, 7.643, 11.102], [7.136, 6.155, 11.47], [10.326, 4.081, 6.332], [7.068, 9.426, 6.027], [8.041, 10.284, 8.626], [0.317, 2.795, 8.526], [6.376, 6.84, 8.508], [2.437, 1.14, 12.029], [9.375, 7.399, 7.577], [2.1, 6.208, 7.126], [9.219, 7.242, 5.96], [4.06, 9.236, 6.286], [2.875, 1.327, 7.331], [9.458, 1.431, 14.941], [3.12, 4.274, 8.551], [8.546, 5.795, 5.635], [8.249, 2.076, 14.07], [5.57, 4.597, 15.019], [1.636, 7.568, 6.353], [8.151, 8.474, 17.3], [5.764, 4.244, 8.526], [7.688, 5.259, 10.203], [4.805, 4.325, 11.77], [8.265, 1.59, 6.462], [5.03, 7.816, 8.874], [1.111, 7.155, 10.764], [4.514, 3.343, 10.488], [7.576, 10.084, 10.139], [0.289, 7.352, 5.427], [3.415, 0.221, 6.287], [7.959, 5.563, 12.7], [4.974, 8.623, 10.291], [9.588, 9.929, 8.291], [6.74, 9.463, 12.649], [5.71, 3.414, 12.753], [9.278, 9.679, 12.022], [7.849, 1.303, 8.041], [10.303, 8.498, 8.34], [2.657, 5.803, 8.601], [1.489, 5.945, 9.698], [7.112, 9.356, 7.659], [8.732, 4.411, 6.453], [4.313, 8.902, 7.837], [8.168, 8.371, 5.425], [0.972, 1.659, 9.538], [3.287, 10.395, 11.425], [0.092, 8.103, 9.88], [4.19, 2.051, 7.977], [7.878, 3.098, 5.961], [7.721, 10.076, 18.713], [5.921, 0.842, 18.523], [4.133, 8.441, 20.417], [2.933, 3.614, 18.388], [0.782, 4.376, 24.34], [0.694, 3.241, 20.058], [4.283, 4.376, 24.341], [0.783, 9.625, 24.341], [9.535, 1.967, 22.331], [4.244, 3.395, 20.503], [0.146, 7.665, 18.273], [7.783, 9.624, 24.34], [5.938, 0.538, 16.095], [2.44, 7.323, 20.127], [5.948, 7.248, 20.244], [4.284, 9.625, 24.341], [2.618, 2.466, 16.744], [6.034, 9.942, 22.521], [6.032, 1.969, 22.332], [9.534, 9.942, 22.52], [0.865, 8.48, 20.638], [5.731, 3.479, 18.445], [4.29, 9.993, 19.109], [2.532, 8.474, 23.912], [4.28, 7.185, 24.278], [6.172, 8.91, 19.187], [9.534, 3.225, 23.914], [9.078, 9.038, 19.777], [4.284, 5.81, 22.811], [7.786, 4.376, 24.342], [7.786, 7.183, 24.281], [4.285, 1.935, 24.288], [9.721, 7.069, 20.188], [2.533, 4.694, 22.522], [7.637, 0.838, 20.605], [2.341, 0.805, 15.631], [9.534, 4.689, 22.518], [6.034, 3.225, 23.914], [9.534, 8.474, 23.912], [7.857, 3.395, 19.962], [0.784, 7.183, 24.285], [4.285, 0.563, 22.815], [2.528, 7.22, 22.327], [4.311, 5.948, 20.716], [0.784, 1.934, 24.287], [2.388, 9.056, 18.615], [7.546, 4.455, 18.202], [0.44, 9.801, 19.224], [2.535, 1.972, 22.333], [7.822, 0.46, 16.843], [9.545, 2.279, 20.318], [2.534, 3.227, 23.916], [9.492, 0.945, 18.784], [2.711, 1.104, 18.491], [2.449, 2.295, 20.134], [6.035, 4.692, 22.523], [6.034, 7.218, 22.329], [6.006, 2.157, 20.121], [7.77, 6.445, 20.723], [0.833, 0.764, 20.644], [7.76, 5.66, 16.343], [7.785, 0.56, 22.814], [0.783, 5.812, 22.811], [0.851, 5.984, 20.685], [2.306, 8.42, 15.457], [7.784, 1.933, 24.283], [0.785, 0.562, 22.814], [9.038, 5.78, 18.582], [7.786, 5.809, 22.812], [9.537, 7.218, 22.329], [6.034, 8.475, 23.911], [2.535, 9.946, 22.524], [6.435, 7.103, 14.032], [4.278, 9.978, 17.04], [9.673, 1.512, 16.821], [4.296, 4.809, 19.089], [5.684, 9.451, 14.987], [1.839, 6.287, 14.328], [4.317, 3.198, 14.201], [3.124, 6.196, 18.548], [3.32, 1.895, 13.118], [0.416, 10.291, 17.134], [8.227, 3.691, 14.282], [2.337, 9.749, 16.624], [2.847, 3.861, 15.208], [4.401, 8.392, 12.862], [0.66, 2.632, 16.86], [3.55, 4.606, 12.748], [4.319, 0.836, 20.641], [10.07, 6.818, 15.428], [8.564, 3.008, 17.271], [5.949, 5.91, 18.704], [7.178, 5.336, 14.583], [4.614, 2.106, 15.789], [6.836, 1.447, 14.457], [9.874, 4.238, 11.431], [9.3, 7.069, 17.056]]}, "run_times": ["melt and quench of 2 cells with the learned potential PET-MAD, 64 runs (169 atoms): 2,035 to 5,130 s each on 4 vCPUs (AMD EPYC, Intel Xeon).", "r²SCAN relaxation, 128 runs (169 atoms): 124 to 1,449 s each on 16 vCPUs (AMD EPYC, Intel Xeon).", "HSE06 single point, 4 runs (169 atoms): 440 to 736 s each on 16 vCPUs (AMD EPYC, Intel Xeon)."]}